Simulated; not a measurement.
{"film": "amorphous In–Ga–Zn oxide (In:Ga:Zn = 1:3:2)", "defect": "one F in place of an O", "series": "F atoms in place of O in amorphous In–Ga–Zn oxide (In:Ga:Zn = 1:3:2), from site to site", "method": "Plane-wave PAW DFT in our DFT code, at the one k-point (¼, ¼, ¼) and at the film's own fixed lattice. r²SCAN found the structures, with the middle of a smooth cutoff at 330 eV in the searches and then at 540 eV. HSE06, DD-PBE0 and HISS are single points at those structures, at 510 eV. DD-PBE0 has 1/ε∞ = 0.294 of exact exchange, by the film's calculated ε∞, and HISS is a double range-separated hybrid. An even number of electrons was relaxed without spin, and then tested for a lower magnetic state in r²SCAN, but not in the hybrids. \"HSE06, relaxed\" is no single point, but has each structure converged again in HSE06. At each charge DFT relaxed starting structures about the site. Where a first round of those gave a form of the wanted sort, with an even number of electrons, a learned potential proposed more. The lowest form of that sort was taken, which needn't be the lowest in the cell. Where hops were searched, it then settled, step by step, into any lower minimum that it reaches with its charge kept, either over less than 0.2 eV or, if that minimum is no hop away, by a way no higher than its lowest hop. The film wasn't annealed about it. At +1 it's the ion F⁻ at the chosen O's site, or within 2.5 Å of it. At −1, r²SCAN searched for a form that traps two further electrons on metals, of which one lies within 4.2 Å of that site or of the ion. Where there is none, or the level (+1/−1) lies over the conduction edge, it's a shallow donor as far as this search shows, and any such trap is at most metastable. Its starts had the ion at or beside its site, so that form and level are for an ion that has had no time to diffuse away. Parting into a neutral vacancy and a distant ion is often lower, and is estimated apart, where both were calculated. That adds the vacancy's formation energy to that of the added ion that is its cell's lowest in r²SCAN, with no interaction or barrier. Charge 0 wasn't searched, since all three traps of one electron that we tested gave it to the band in a larger cell. A formation energy has the Fermi level at the same method's conduction edge, counts F from ½F₂ and O from ½O₂ at rest, and has Kumagai and Oba's correction for a charge's images. A level (q/q′) is the Fermi level at which those charges' lowest forms tie. Unless they say otherwise, levels are counted from the same method's conduction edge in the perfect cell, with its atoms at rest, so a positive one is in the band. The valence edge is that cell's highest filled level, and a level under it means that the holes would rather be in the band. Two charges' forms may lie at different places, and what is calculated from both then includes the energy of that move. The edges are from a 2×2×2 mesh through Γ. Electrons that spread over more than a quarter of the atoms are the band's, and give no value. Atoms' charges and spins, lengths and harmonic wavenumbers are r²SCAN's, the last with all but the defect's own atoms held. A free energy adds the ideal gases, those atoms' modes and an O₂'s spin states, less the chosen O's three modes for each O of the film that those atoms include or replace, and no other change in the film's vibrations or edges. To see whether the glass itself had relaxed, each of r²SCAN's forms was undone and relaxed, which can miss a gain. A form one hop away wasn't, and may include one. It's the end of a hop that was recorded, and others may end lower. In, Ga and Zn count as bonded to O, F or N within 2.65, 2.35 and 2.5 Å, and to Cl within 0.35 more. Two anions are bonded within 2.1 Å, or 2.3 with Cl. A metal's count of O leaves out an added O₂. Its bond to O is broken or made if it passes that length by 0.15 Å on both sides. Coordinates are in Å from the middle of the defect's anions, or from the O that has most of a lone hole, as are a form's distances to the chosen site and to other forms. The film's change leaves out any atom that is added or taken out, with its bonds.", "film's_making": "The film is modelled by 8 cubic, periodic and stoichiometric cells of 168 atoms, with no surface and no hydrogen of their own. A learned potential cooled each from a melt, at 10 K/ps from 1,900 to 700 K, at no pressure. r²SCAN relaxed the cells to zero pressure, though a cube keeps a shear stress of about 1 GPa, and aged them: it put a vacancy (neutral, and +2) or a proton at each O, or a hydride beside each metal atom, relaxed, undid that and relaxed again, and kept any form that was over 0.04 eV lower with no O–O or metal–metal bond. A wider search can still find lower ones. A sputtered or ALD film isn't made so, and its structure may differ.", "known_errors": "At 30 sites of ten such defects in three compositions, r²SCAN's search was repeated with up to twice the starts and other random shakes. Of their 55 forms, 51 kept their energy within 0.05 eV. The other four differed by 0.3 to 0.5 eV (20 to 35% of r²SCAN's mean gap), two each way, so a search can miss a lower form. The two that fell were among the five traps beside F or Cl, so the level (+1/−1) may well be too high, there by 0.15 eV. In cells four times as large, relaxed again in r²SCAN at the lower cutoff and with no new search, 55 formation energies moved by 0.13 eV, and 39 levels by 0.12 (root mean squares; both about 9% of that gap). Those of charged added O, of two holes and of two trapped electrons moved by up to 0.5. At the same structures, 16 r²SCAN levels differed in VASP by 0.04 eV, and 47 formation energies by 0.08 (root mean squares; 3 and 6% of that gap). From each method's conduction edge, 27 two-electron levels of added O, and of N, F or Cl in an O's place, lay on average 0.60 eV higher in r²SCAN than in the RPA with G₀W₀'s edge, and 0.42 higher in HSE06 (20 and 14% of G₀W₀'s gap). DD-PBE0's and HISS's differed from the RPA's by 2 and 4% of it (root mean squares).", "lab_check": "No energy or level of this defect in an amorphous film was compared with a measurement, so those and their trends with composition are unchecked. In crystals, the enthalpies of making ZnF₂ and GaF₃ from their metals' oxides and F₂, with O₂ given off, were compared with measured ones, at 298 K and with r²SCAN's harmonic modes. HSE06's were 2.5% off (0.05 eV for each F; a root mean square), within our bar of 0.2 eV, r²SCAN's and DD-PBE0's 3%, and HISS's 6%. In crystalline In₂O₃ and ZnO, r²SCAN's search found no form that traps further electrons. That agrees with measured films of In₂O₃ and (Mg,Zn)O, in which F is a shallow donor, though most of their F gives no carrier. HSE06's gap of amorphous InGaZnO₄ is 21% under measured ones, and DD-PBE0's and HISS's are 8 to 9% over.", "cell": {"atoms": "In12 Ga36 Zn24 O96", "side_Å": 12.82, "film's_density_g/cm³": 5.48}, "site": "cell 1, site 116 (InGa3), an O that was chosen at random, apart from its cell's others", "that_O_in_the_perfect_film": {"its_metals_(and_how_many_O_each_has)": "Ga at 1.86 Å (4 O), Ga at 1.87 Å (4 O), Ga at 2.19 Å (5 O), In at 2.30 Å (6 O)", "Bader_charge_e": -1.34, "electron's_potential_energy_over_the_mean_at_O_eV": -0.25, "atoms_within_3.5_Å_of_it_xyz": "O 0.00 0.00 0.00; Ga -0.77 -0.08 1.70; Ga -0.03 -1.28 -1.36; Ga 1.96 0.66 -0.74; In -1.17 1.90 -0.55; O 1.05 2.26 -0.57; O 1.35 -0.35 -2.29; O -1.74 1.44 1.48; O -1.45 -0.57 -2.24; O 2.68 -0.38 0.62; O 0.67 0.27 2.82; O -1.59 -1.66 1.87; O 0.38 -2.95 -0.75; Ga 2.11 -0.77 2.27; Zn -0.55 -3.11 1.07"}, "cell's_gap_eV": {"r²SCAN": 1.62, "HSE06": 2.77, "DD-PBE0": 3.9, "HISS": 3.68, "HSE06, relaxed": 2.83}, "calculated_static_permittivity_in_the_correction": 11.3, "charges": [{"charge": "+1", "starting_structures": "26, of which 1 went to another place or bonding", "it_is": "a fluoride ion", "its_anions": [{"atom": "F", "its_metals_(and_how_many_O_each_has)": "Ga at 1.92 Å (3 O), Ga at 2.14 Å (4 O), In at 2.62 Å (6 O)", "Bader_charge_e": -0.82}], "from_the_chosen_site_Å": 0.38, "film's_change": {"furthest_move": "Ga by 0.53 Å", "move_over_0.5_Å": "1 Ga"}, "atoms_within_3.5_Å_xyz": "F 0.00 0.00 0.00; Ga -0.01 -1.06 -1.60; Ga -1.04 0.28 1.85; Ga 2.10 0.95 -1.08; In -1.28 2.10 -0.92; O -1.43 -0.11 -2.25; O 2.67 -0.07 0.33; O -1.87 1.66 1.05; O 0.63 0.60 2.58; O 0.96 2.39 -0.90; O -1.59 -1.41 1.73; O 1.32 -0.08 -2.49; Ga 2.04 -0.47 1.96; O 0.41 -2.70 -0.99; Zn -0.51 -2.81 0.88; O 1.18 -2.16 2.09", "its_own_atoms'_wavenumbers_cm⁻¹": [423, 263, 216], "formation_energy_eV": {"r²SCAN": -0.62, "HSE06": -0.27, "DD-PBE0": 0.23, "HISS": 0.22, "HSE06, relaxed": -0.23}, "of_which_the_images'_correction_in_r²SCAN_eV": 0.12, "to_add_for_a_free_energy_eV": {"against": "1 bar of F₂ and 0.2 bar of O₂", "100 °C": -0.07, "250 °C": -0.1}}, {"charge": "−1", "starting_structures": "43, of which 25 shared their charge with a band, or had no bond to hold it", "it_is": "a fluoride ion, with two electrons trapped near it", "its_anions": [{"atom": "F", "its_metals_(and_how_many_O_each_has)": "Zn at 2.12 Å (3 O), Zn at 2.19 Å (4 O), In at 2.35 Å (4 O)", "Bader_charge_e": -0.81}], "trapped_electrons": {"of_the_highest_filled_level": "Ga with 3 O has 18% (and gains 0.62 e), Ga with 3 O has 17% (and gains 0.58 e)", "closest_of_those_metals": "Ga–Ga at 2.49 Å, against 3.36 in the perfect film"}, "from_the_chosen_site_Å": 3.54, "film's_change": {"furthest_move": "O by 0.87 Å", "move_over_0.5_Å": "2 O and 1 Ga", "bonds_broken": "1 In–O and 2 Zn–O", "bonds_made": "2 In–O"}, "atoms_within_3.5_Å_xyz": "F 0.00 0.00 0.00; Zn 0.23 0.59 -2.02; Zn -0.38 -0.47 2.11; In 0.51 -2.23 -0.56; O 0.46 -2.15 1.49; O 0.76 -1.24 -2.31; O 1.79 1.69 -1.35; O -2.69 -0.20 -0.85; Ga -2.62 0.99 0.55; O -1.39 2.22 1.57; O 1.47 0.14 2.73; O -2.42 -0.22 1.97; Ga 3.04 0.75 -0.24; Zn 2.41 -1.34 1.79; Ga 2.36 1.58 2.02; O 3.32 -1.09 -0.05", "its_own_atoms'_wavenumbers_cm⁻¹": [302, 235, 172], "trapped_electrons'_Kohn–Sham_level_from_the_conduction_edge_eV": {"r²SCAN": -1.06, "HSE06": -1.82, "DD-PBE0": -2.85, "HISS": -2.49, "HSE06, relaxed": -1.84}, "formation_energy_eV": {"r²SCAN": 0.26, "HSE06": 0.08, "DD-PBE0": -0.35, "HISS": -0.09, "HSE06, relaxed": 0.04}, "of_which_the_images'_correction_in_r²SCAN_eV": 0.11, "to_add_for_a_free_energy_eV": {"against": "1 bar of F₂ and 0.2 bar of O₂", "100 °C": -0.09}}], "between_the_charges'_forms_in_r²SCAN_Å": {"+1 and −1": 3.4}, "levels_from_the_conduction_edge_eV": {"(+1/−1)": {"r²SCAN": 0.44, "HSE06": 0.18, "DD-PBE0": -0.29, "HISS": -0.16, "HSE06, relaxed": 0.13}}, "stablest_of_these_charges_at_the_conduction_edge,_before_any_hop": {"r²SCAN": "+1", "HSE06": "+1", "DD-PBE0": "−1", "HISS": "−1", "HSE06, relaxed": "+1"}, "those_methods_agree_on_it": false, "formation_energy_of_this_site's_bare_vacancy,_before_any_settling_elsewhere,_by_charge_eV": {"+2": {"r²SCAN": 3.72, "HSE06": 4.11, "DD-PBE0": 5.19, "HISS": 5.36, "HSE06, relaxed": 4.2}, "0": {"r²SCAN": 3.69, "HSE06": 3.52, "DD-PBE0": 3.62, "HISS": 3.98, "HSE06, relaxed": 3.52}}, "energy_of_filling_it_from_½F₂,_with_electrons_at_the_conduction_edge_eV": {"from charge 0 to +1": {"r²SCAN": -4.31, "HSE06": -3.79, "DD-PBE0": -3.4, "HISS": -3.76, "HSE06, relaxed": -3.74}, "from charge +2 to +1": {"r²SCAN": -4.34, "HSE06": -4.38, "DD-PBE0": -4.96, "HISS": -5.14, "HSE06, relaxed": -4.42}}, "if_it_parts_into_that_vacancy_and_a_distant_ion": {"added_ions_compared_in_this_cell": 2, "formation_energy_of_the_lowest_at_−1_eV": {"r²SCAN": -3.6, "HSE06": -3.57, "DD-PBE0": -4.1, "HISS": -4.14, "HSE06, relaxed": -3.6}, "its_sum_with_the_neutral_vacancy's_eV": {"r²SCAN": 0.09, "HSE06": -0.06, "DD-PBE0": -0.48, "HISS": -0.16, "HSE06, relaxed": -0.08}, "that_sum_over_the_searched_form_at_−1_eV": {"r²SCAN": -0.17, "HSE06": -0.14, "DD-PBE0": -0.12, "HISS": -0.07, "HSE06, relaxed": -0.13}, "level_(+1/−1)_with_that_sum,_from_the_conduction_edge_eV": {"r²SCAN": 0.35, "HSE06": 0.11, "DD-PBE0": -0.35, "HISS": -0.19, "HSE06, relaxed": 0.07}}, "notes": ["At charge −1 the ion lies 3.5 Å from its site, so that form may be better seen as an added ion near a neutral vacancy.", "In r²SCAN, HSE06 and relaxed HSE06 it's a shallow donor here, unless the ion can leave its site behind, and this form at −1 is at most metastable."], "note_on_the_runs": "A run of rough relaxations has up to four, with the time of all and the steps of the longest.", "run_times": ["rough r²SCAN relaxations of a search, in our DFT code, 29 runs (168 atoms): 181 to 2,055 s each on 4 vCPUs (AMD EPYC, Intel Xeon).", "relaxations with a learned potential, and not DFT (168 atoms): 7 s on one shared H100.", "r²SCAN relaxation and single point, in our DFT code, 2 runs (168 atoms): 365 to 440 s each on 8 vCPUs (Intel Xeon).", "single points in HSE06, DD-PBE0, HISS, with the search for lower states, in our DFT code, 2 runs (168 atoms): 44 to 89 s each on one H100.", "HSE06 relaxation and single point, in our DFT code, 2 runs (168 atoms): 31 to 42 s each on one H100.", "r²SCAN force constants by finite differences, in our DFT code, 2 runs (168 atoms): 323 to 504 s each on 8 vCPUs (Intel Xeon).", "the molecule F₂ in each method, with its modes, in our DFT code (2 atoms): 341 s on 8 vCPUs (Intel Xeon).", "the molecule O₂ in each method, in our DFT code (2 atoms): 68 s on one H200.", "r²SCAN force constants by finite differences, in our DFT code (168 atoms): 12 s on one H200.", "rough r²SCAN relaxations of a search, in our DFT code (168 atoms): 8 s on one H200.", "r²SCAN relaxation and single point, in our DFT code (168 atoms): 15 s on one H200.", "single points in HSE06, DD-PBE0, HISS, with the search for lower states, in our DFT code (168 atoms): 44 s on one H200.", "HSE06 relaxation and single point, in our DFT code (168 atoms): 25 s on one H200.", "single points in r²SCAN, HSE06, DD-PBE0, HISS, with the search for lower states, in our DFT code (168 atoms): 123 s on one H200.", "single points in HSE06, with the search for lower states, in our DFT code (168 atoms): 35 s on one H200."]}